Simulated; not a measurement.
{"formula": "CuGaSnSe4", "space_group": "I-4", "property": "relaxed structure and formation energy", "method": {"name": "r²SCAN+rVV10", "program": "dft", "known_error": "On compounds with a large volume per atom in our tests, it missed measured formation enthalpies by 0.06 eV per atom and volumes by 1.7% on average. Its competing phases and elements may have used one too. Put on one zero, their energies agreed within 0.13 meV per atom in nine of ten, but about one magnetic run in fifty ended in another state."}, "notes": ["A learned potential took the relaxation's first steps, and DFT finished it. No distortion of lower symmetry was looked for, except any that an order of spins or orbitals brings, so the crystal may be unstable against one.", "The values with spin–orbit coupling rest on a further run, with no atom moved. All the others leave it out.", "The hull is built from a list of measured and predicted phases of these elements, in the same method. Most of those were relaxed by a learned potential and then loosely by DFT, which in a few left the potential's cell as it was.", "In our tests the cohesive energies of 22 transition metals missed by 0.4 eV per atom on average, and a compound carries its elements' errors in proportion.", "Our list of phases has no other structure of this formula, so none was compared.", "The relaxed crystal is itself among the listed phases, one from the Materials Project.", "r²SCAN+rVV10 puts Cu's and Ag's filled d levels too high, so such a compound's gap is typically 0.6 to 1.1 eV too narrow, and can close."], "values": {"formation_energy_eV_per_atom": -0.498, "energy_above_hull_meV_per_atom": 12, "cohesive_energy_eV_per_atom": 3.56, "band_gap_eV": 0.78, "gap_is_direct": true, "least_direct_gap_eV": 0.78, "density_g_per_cm3": 5.49, "volume_Å3_per_atom": 24.54, "magnetic_order": "none", "formation_energy_with_spin_orbit_eV_per_atom": -0.496, "band_gap_with_spin_orbit_eV": 0.71, "least_direct_gap_with_spin_orbit_eV": 0.71, "dimensions_of_bonding": 3, "is_polar": false, "nearest_neighbours_Å": {"Cu–Se": 2.41, "Ga–Se": 2.42, "Sn–Se": 2.56}, "neighbours": {"Cu": "4 Se at 2.41 Å [CuSe₄ tetrahedron]", "Ga": "4 Se at 2.42 Å [GaSe₄ tetrahedron]", "Sn": "4 Se at 2.56 Å [SnSe₄ tetrahedron, angles 107 to 115°]", "Se": "1 Cu at 2.41 Å, 1 Ga at 2.42 Å and 1 Sn at 2.56 Å"}, "shortest_distances_of_other_pairs_Å": {"Cu–Sn": 3.93, "Ga–Sn": 3.93, "Cu–Ga": 3.93}, "lowest_mixture_of_other_formulas": [{"formula": "CuGaSe2", "space_group": "I-42d", "share_of_atoms": 0.571, "formation_energy_eV_per_atom": -0.561, "structure_is_from": "the Materials Project"}, {"formula": "SnSe2", "space_group": "P-3m1", "share_of_atoms": 0.429, "formation_energy_eV_per_atom": -0.443, "structure_is_from": "the Materials Project"}], "energy_above_that_mixture_meV_per_atom": 12}, "measured": ["Measured on CuGaSnSe4 (tetragonal): band gap 1.42 eV.", "Measured on CuGaSnSe4 (tetragonal): density 5.42 g/cm³ (calculated from X-ray cell).", "Measured on CuGaSnSe4 (tetragonal): density 5.49 g/cm³ (experimental).", "Measured on CuGaSnSe4 (tetragonal): density 5.49 g/cm³ (directly measured)."], "structure": {"cell": {"a": 5.562, "c": 11.108}, "sites": [["Cu", "2a", 0, 0, 0], ["Ga", "2b", 0, 0, 0.5], ["Sn", "2c", 0, 0.5, 0.25], ["Se", "8g", 0.2249, 0.2737, 0.8746]], "relaxed_in": "r²SCAN+rVV10", "before_relaxation": {"source": "a calculated one from the Materials Project", "space_group": "I-4", "cell": {"a": 5.679, "c": 11.309}, "sites": [["Cu", "2a", 0, 0, 0], ["Ga", "2b", 0, 0, 0.5], ["Sn", "2c", 0, 0.5, 0.25], ["Se", "8g", 0.2287, 0.267, 0.8764]]}}, "notes_on_the_results": {"notes": ["Through its 4 Se, Cu shares corners with 4 Ga and 4 Sn. Through its 4 Se, Ga shares corners with 4 Cu and 4 Sn. Through its 4 Se, Sn shares corners with 4 Cu and 4 Ga.", "The formation energy is relative to fcc Cu, α-Ga, grey Sn and trigonal Se.", "No moments survive from a start with parallel spins.", "The band gap is direct, at Γ."]}, "run_times": {"relaxation_and_ground_state": ["r²SCAN+rVV10 single point, 4 runs (7 atoms): from 9 s (75 k-points) to 22 s (256 k-points) on 4 vCPUs (AMD EPYC), summing to 63 s.", "r²SCAN+rVV10 relaxation (7 atoms, 5×5×5 k-mesh, 5 steps): 21 s on 4 vCPUs (AMD EPYC).", "r²SCAN+rVV10 single point with band energies (7 atoms, 128 k-points, bands at 126 k-points): 10 s on 16 vCPUs (AMD EPYC).", "r²SCAN+rVV10 single point with band energies (7 atoms, 128 k-points, bands at 3 k-points): 13 s on 4 vCPUs (AMD EPYC).", "r²SCAN+rVV10+SOC single point with band energies (7 atoms, 75 k-points, bands at 8 k-points): 13 s on 16 vCPUs (AMD EPYC).", "Together these used 13 vCPU-minutes."]}}